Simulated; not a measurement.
{"formula": "C8H16N2O6S", "space_group": "C2/c", "property": "orbital make-up of the electronic states", "method": {"name": "r²SCAN+rVV10, with Löwdin's projections of the states", "program": "our DFT code", "known_error": "In our tests on 61 crystals, our DFT code and VASP agreed within 0.05 eV on a centre and 1 point on a share nine times in ten, but another choice of orbitals often changes a share by 10 to 60% of itself, and typically moves a centre by 0.1 eV, or by 0.3 for an early metal's d and 0.7 for a metal's p."}, "notes": ["Our DFT code projects the states on free atoms' orbitals, made orthogonal by Löwdin's method, and our own script averages over energy, so counts and shares are approximate.", "A shell's centre is the mean energy of the middle 80% of its filled states, over all its element's atoms, and its marks are the means around their 10% and 90% points. Its count includes its share of the bonds, so a formally empty shell has one too.", "What a shell has below the lowest energy that is counted, as in the 2s bands of N, O and F, is left out, so its count can be short.", "Energies are from the valence-band top, and states are counted down to −12 eV. A shell may have gaps between its marks, so its centre is a mean and needn't be a level. Weight in a distant band can pull a mark far out, and the centre too.", "The shares of the highest filled and the lowest empty state are means over any states that are degenerate with them. Those within 0.3 eV can differ, since a flatter band nearby can outweigh that state.", "The rest of the states lies in shells that aren't named, such as most elements' outer s, or in no orbital, as between the atoms.", "The remaining notes are on the crystal's structure and ground state.", "In a crystal of molecules, the gap in r²SCAN+rVV10 was typically 35 to 45% narrower than by G₀W₀ in our tests."], "structure": {"cell": {"a": 11.13, "b": 11.698, "c": 10.062, "beta": 121.01}, "sites": [["C", "8f", 0.0428, 0.0013, 0.3313], ["C", "8f", 0.0422, 0.4827, 0.9635], ["C", "8f", 0.0741, 0.11, 0.3929], ["C", "8f", 0.1518, 0.146, 0.5575], ["H", "8f", 0.0266, 0.4729, 0.6615], ["H", "8f", 0.0368, 0.3105, 0.0055], ["H", "8f", 0.0777, 0.0753, 0.9018], ["H", "8f", 0.122, 0.4535, 0.4856], ["H", "8f", 0.1676, 0.3477, 0.9753], ["H", "8f", 0.1797, 0.3795, 0.1485], ["H", "8f", 0.2114, 0.3072, 0.7654], ["H", "8f", 0.2357, 0.0748, 0.1459], ["O", "8f", 0.1331, 0.2478, 0.5858], ["O", "8f", 0.231, 0.0747, 0.6591], ["O", "8f", 0.2487, 0.3445, 0.8673], ["N", "8f", 0.1122, 0.3721, 0.0285], ["S", "4e", 0, 0.2119, 0.25]], "relaxed_in": "r²SCAN+rVV10", "starting_structure": "a measured one from the Crystallography Open Database"}, "values": {"filled_shells": {"C 2p": {"electrons_per_atom": 2.6, "centre_eV": -4.92, "lower_mark_eV": -9.1, "upper_mark_eV": -0.8}, "H 1s": {"electrons_per_atom": 0.5, "centre_eV": -6.37, "lower_mark_eV": -9.4, "upper_mark_eV": -3.3}, "O 2p": {"electrons_per_atom": 4.8, "centre_eV": -3.08, "lower_mark_eV": -7.3, "upper_mark_eV": -0.7}, "N 2p": {"electrons_per_atom": 4.0, "centre_eV": -7.08, "lower_mark_eV": -9.1, "upper_mark_eV": -3.6}, "S 3p": {"electrons_per_atom": 3.7, "centre_eV": -2.87, "lower_mark_eV": -6.7, "upper_mark_eV": -0.4}}, "shares_within_0.3_eV_of_the_valence_band_top_percent": {"C 2p": 67, "O 2p": 26, "S 3p": 4, "N 2p": 1, "the rest": 1}, "shares_within_0.3_eV_of_the_conduction_band_bottom_percent": {"C 2p": 60, "O 2p": 20, "S 3p": 15, "H 1s": 1, "the rest": 4}, "shares_of_the_highest_filled_state_percent": {"C 2p": 74, "O 2p": 24, "N 2p": 1, "the rest": 1}, "shares_of_the_lowest_empty_state_percent": {"C 2p": 60, "O 2p": 19, "S 3p": 16, "H 1s": 1, "the rest": 4}}, "ground_state": {"method": "r²SCAN+rVV10", "program": "our DFT code", "energy_above_hull_meV_per_atom": 104, "magnetic_order": "none"}, "run_times": {"this_property": ["Our DFT code, r²SCAN+rVV10 single point with density of states (66 atoms, 48 k-points, 448-point k-mesh for the density of states): 3.0 min on 16 vCPUs (Intel Xeon)."]}}